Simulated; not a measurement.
{"material": "amorphous SiO₂/largely crystalline HfO₂ with an oxide layer of 75% Nb and 25% Ta", "family": "dipole layers between amorphous silica and largely crystalline hafnia", "design": {"dopant": "Ta", "codopant": "Nb", "share": 75}, "added_cations_1e14_per_cm2": {"Nb": 5.44, "Ta": 1.81}, "method": "Learned potentials made this structure. NEP89 quenched the two films, and PET-MAD relaxed them, and then, with every mass set to 25 u, melted the middle of the stack at 5000 K, held it at 3200 K for 4.5 ps, cooled it to 1400 K in 9 ps and then to 100 K, and relaxed it. r²SCAN at 500 eV (PAW, Γ point, dipole correction) then relaxed it for up to 12 steps, towards 0.12 eV/Å. Atoms tagged 0 stayed where the potentials put them, and those tagged 2 moved as one body. The undoped stacks' and crystalline oxides' values were calculated beforehand in the DFT code, with the same PAW files. A threshold shift is the vacuum step of a blank, which is the same stack with a layer of HfO₂, less this stack's.", "check_against_measurements": "This method missed its check: for six elements, differences between mean shifts were 0.32 V off, where 0.25 was allowed and predicting no change gives 0.44. That supports a large change's direction, and not its size. The other quantities are unchecked. No measured shift was compared for Nb.", "limits": "There is no silicon channel, gate metal or fixed charge, and the layer was put at the interface by hand. The potentials have no explicit long-range electrostatics. PET-MAD's energies favour large dipoles more than r²SCAN's do, so it probably exaggerates differences between layers. The slab's free faces can set its gap. The melt's height is fixed by an assumed volume for each oxide, which the added thickness mostly repeats.", "note": "This is one small glass. Its step scatters from glass to glass by 0.6 to 1.2 V, depending on the layer, so only the mean of many is a prediction. A state's shares are as the DFT code divides it among the atoms, and another division would give other shares.", "zero_of_the_shifts": "The blank only adds HfO₂ to HfO₂, which should shift nothing, yet its vacuum step lies 0.26 ± 0.05 V from that of the stack with no layer, for an unknown cause. So the zero of these shifts is unsure by about that much, and those from the blank were mostly more negative than the measured ones.", "threshold_shift_of_all_cells_V": {"mean": -0.292, "standard_error": 0.065, "cells": 128, "mean_from_the_stack_with_no_layer": -0.027}, "r2SCAN": {"vacuum_step_hafnia_less_silica_eV": -1.402, "slab_gap_eV": 3.581, "highest_filled_state_shares": {"Si": 0.0, "O": 0.95, "Hf": 0.04, "Nb": 0.0, "Ta": 0.0}, "lowest_empty_state_shares": {"Si": 0.0, "O": 0.31, "Hf": 0.05, "Nb": 0.63, "Ta": 0.01}, "threshold_shift_V": -0.214, "largest_force_left_eV_per_angstrom": 0.091, "dopants": {"Nb": {"effective_coordination_number": 4.78, "oxygen_bond_angstrom": 1.924, "share_of_its_oxygens_on_Si": 0.15, "share_of_its_oxygens_on_Hf": 0.63}, "Ta": {"effective_coordination_number": 4.64, "oxygen_bond_angstrom": 1.907, "share_of_its_oxygens_on_Si": 0.0, "share_of_its_oxygens_on_Hf": 0.56}}, "Si_O_Si_bridges": 46, "oxygens_on_one_Si": 4, "O_O_bonds": 0}, "structure_from_the_learned_potentials": {"cell_angstrom": [10.5, 10.5, 30.0], "elements": "Si O Si O O O O O O Si O O O O Si Si O Si O Si O O O O Si O Si Si O O Si O O Si Si Si O O O Si O Si O O O Si Si Si Si O O O O O O O O O O O Si Si O O Si O O Si O O O O Hf O O O O O O O O O O O Hf Hf Hf O Hf O O O O O Hf Hf O O Hf O Hf O O O Hf O O O O Hf Hf O O Hf O O O O Hf Hf O O Hf Hf O O Hf O O Hf O O O Hf Hf O O O Hf O Hf O Hf O O O Nb O O Nb O O Nb O Nb O Nb Ta O O O O O O O O Ta O Nb O O O", "tags": "1110101011001010111000011000011000001001101011011110011011100010000111001111212221121112122211122121222212112221222121112112111221111221122122221111111111111111111111111111", "positions_angstrom": [[5.333, 9.343, 11.304], [10.253, 0.751, 10.286], [2.47, 8.713, 12.383], [9.895, 1.526, 6.308], [6.063, 2.542, 12.516], [2.95, 8.216, 5.586], [3.946, 8.652, 11.748], [3.954, 6.67, 9.011], [8.413, 1.905, 11.638], [8.923, 0.461, 11.157], [7.539, 0.433, 5.54], [5.524, 9.154, 5.511], [1.488, 7.57, 11.782], [8.316, 4.594, 7.952], [7.94, 8.717, 12.911], [4.426, 3.384, 8.834], [3.497, 1.856, 12.593], [6.978, 5.327, 8.646], [1.915, 10.22, 12.136], [0.412, 2.685, 6.851], [1.203, 8.597, 7.497], [1.874, 0.763, 8.475], [1.94, 2.366, 6.435], [6.326, 6.746, 8.066], [8.35, 5.816, 11.509], [10.326, 4.081, 6.286], [7.068, 9.426, 5.981], [8.041, 10.284, 8.581], [0.317, 2.795, 8.48], [5.717, 8.514, 9.959], [1.994, 1.351, 12.174], [9.375, 7.399, 7.532], [2.1, 6.208, 7.08], [9.219, 7.242, 5.914], [4.06, 9.236, 6.241], [2.875, 1.327, 7.286], [1.809, 2.078, 10.717], [3.12, 4.274, 8.506], [8.546, 5.795, 5.589], [7.641, 2.913, 12.648], [6.44, 9.173, 12.485], [1.636, 7.568, 6.308], [8.087, 7.187, 12.359], [5.764, 4.244, 8.481], [7.462, 5.717, 10.151], [4.827, 1.943, 11.638], [8.265, 1.59, 6.417], [5.126, 7.736, 8.664], [0.598, 6.844, 10.654], [4.58, 2.94, 10.385], [7.8, 10.297, 10.153], [0.289, 7.352, 5.381], [3.415, 0.221, 6.242], [9.95, 5.857, 11.218], [2.65, 8.232, 13.921], [9.588, 9.929, 8.245], [7.958, 4.474, 12.33], [5.121, 0.44, 11.08], [9.018, 9.811, 12.304], [7.849, 1.303, 7.995], [10.303, 8.498, 8.295], [2.657, 5.803, 8.555], [1.501, 5.964, 9.658], [7.112, 9.356, 7.613], [8.732, 4.411, 6.408], [4.313, 8.902, 7.792], [8.168, 8.371, 5.38], [0.885, 1.608, 9.477], [0.743, 1.846, 13.088], [10.409, 8.061, 9.832], [4.19, 2.051, 7.931], [7.878, 3.098, 5.915], [4.033, 9.9, 19.292], [4.389, 5.885, 20.908], [7.618, 8.507, 20.074], [5.828, 0.469, 19.13], [0.653, 4.246, 24.619], [4.142, 3.174, 20.817], [4.155, 4.246, 24.619], [0.654, 9.495, 24.62], [9.406, 1.837, 22.61], [4.07, 0.69, 20.953], [3.827, 2.479, 16.912], [7.655, 9.494, 24.619], [7.696, 10.218, 18.774], [7.746, 4.574, 19.243], [5.855, 7.346, 20.503], [4.156, 9.495, 24.619], [2.235, 7.465, 20.499], [5.906, 9.812, 22.8], [5.903, 1.839, 22.61], [9.406, 9.812, 22.799], [2.844, 0.04, 15.024], [4.108, 8.477, 20.838], [1.296, 5.844, 15.696], [2.404, 8.344, 24.19], [4.152, 7.054, 24.557], [1.633, 2.394, 15.573], [9.406, 3.095, 24.192], [3.823, 9.974, 17.142], [4.155, 5.68, 23.089], [7.657, 4.245, 24.62], [7.657, 7.053, 24.56], [4.156, 1.805, 24.567], [9.25, 7.264, 20.506], [2.405, 4.564, 22.801], [5.112, 8.192, 18.663], [0.937, 0.087, 17.03], [9.406, 4.559, 22.797], [5.905, 3.094, 24.193], [9.406, 8.344, 24.191], [9.421, 0.82, 19.046], [0.655, 7.053, 24.564], [4.156, 0.433, 23.094], [2.399, 7.09, 22.606], [0.608, 6.009, 20.965], [0.656, 1.804, 24.565], [2.474, 0.883, 18.849], [0.693, 4.747, 19.249], [2.399, 2.111, 20.521], [2.407, 1.842, 22.612], [5.896, 3.539, 19.132], [0.629, 10.054, 18.983], [2.405, 3.096, 24.194], [0.617, 3.186, 20.83], [0.682, 0.68, 20.854], [4.11, 4.632, 19.348], [5.906, 4.562, 22.802], [5.906, 7.088, 22.608], [5.9, 2.019, 20.511], [7.594, 5.959, 21.002], [2.46, 6.035, 19.183], [7.722, 0.704, 20.873], [7.656, 0.43, 23.092], [0.655, 5.682, 23.09], [9.51, 3.424, 19.08], [9.361, 5.976, 19.021], [7.655, 1.803, 24.562], [0.657, 0.432, 23.093], [8.182, 8.805, 14.529], [7.657, 5.679, 23.09], [9.408, 7.087, 22.608], [5.905, 8.345, 24.19], [2.406, 9.816, 22.803], [10.272, 7.25, 15.613], [9.439, 9.027, 17.858], [6.009, 7.276, 17.248], [2.276, 7.526, 16.478], [4.983, 7.702, 15.692], [8.809, 8.133, 16.226], [6.352, 6.135, 18.862], [9.59, 2.364, 16.159], [9.447, 2.114, 20.505], [8.336, 2.629, 14.102], [7.68, 2.636, 16.143], [7.377, 1.144, 17.125], [3.353, 8.698, 15.649], [2.513, 0.97, 16.621], [2.4, 3.557, 19.056], [2.292, 8.858, 19.042], [0.303, 8.506, 20.363], [0.235, 4.603, 14.415], [7.76, 3.153, 20.769], [0.804, 4.942, 17.248], [5.973, 3.403, 15.266], [7.023, 8.911, 17.227], [4.358, 3.988, 15.994], [3.035, 4.876, 15.039], [0.097, 2.8, 14.637], [4.649, 5.291, 17.286], [7.717, 4.056, 17.252], [7.684, 6.646, 16.474]]}, "structure_after_r2SCAN": {"cell_angstrom": [10.5, 10.5, 30.0], "elements": "Si O Si O O O O O O Si O O O O Si Si O Si O Si O O O O Si O Si Si O O Si O O Si Si Si O O O Si O Si O O O Si Si Si Si O O O O O O O O O O O Si Si O O Si O O Si O O O O Hf O O O O O O O O O O O Hf Hf Hf O Hf O O O O O Hf Hf O O Hf O Hf O O O Hf O O O O Hf Hf O O Hf O O O O Hf Hf O O Hf Hf O O Hf O O Hf O O O Hf Hf O O O Hf O Hf O Hf O O O Nb O O Nb O O Nb O Nb O Nb Ta O O O O O O O O Ta O Nb O O O", "tags": "1110101011001010111000011000011000001001101011011110011011100010000111001111212221121112122211122121222212112221222121112112111221111221122122221111111111111111111111111111", "positions_angstrom": [[5.312, 9.352, 11.287], [10.25, 0.753, 10.283], [2.446, 8.738, 12.365], [9.895, 1.526, 6.308], [6.047, 2.538, 12.496], [2.95, 8.216, 5.586], [3.921, 8.674, 11.73], [3.954, 6.67, 9.011], [8.405, 1.91, 11.628], [8.917, 0.465, 11.15], [7.539, 0.433, 5.54], [5.524, 9.154, 5.511], [1.48, 7.582, 11.772], [8.316, 4.594, 7.952], [7.914, 8.729, 12.894], [4.426, 3.384, 8.834], [3.486, 1.855, 12.59], [6.976, 5.329, 8.642], [1.882, 10.24, 12.124], [0.412, 2.685, 6.851], [1.203, 8.597, 7.497], [1.874, 0.763, 8.475], [1.94, 2.366, 6.435], [6.324, 6.746, 8.056], [8.341, 5.826, 11.504], [10.326, 4.081, 6.286], [7.068, 9.426, 5.981], [8.041, 10.284, 8.581], [0.317, 2.795, 8.48], [5.707, 8.512, 9.955], [1.973, 1.369, 12.178], [9.375, 7.399, 7.532], [2.1, 6.208, 7.08], [9.219, 7.242, 5.914], [4.06, 9.236, 6.241], [2.875, 1.327, 7.286], [1.799, 2.088, 10.717], [3.12, 4.274, 8.506], [8.546, 5.795, 5.589], [7.62, 2.918, 12.626], [6.416, 9.188, 12.469], [1.636, 7.568, 6.308], [8.064, 7.196, 12.352], [5.764, 4.244, 8.481], [7.461, 5.731, 10.141], [4.808, 1.943, 11.626], [8.265, 1.59, 6.417], [5.124, 7.732, 8.66], [0.592, 6.846, 10.65], [4.564, 2.948, 10.385], [7.794, 10.3, 10.149], [0.289, 7.352, 5.381], [3.415, 0.221, 6.242], [9.942, 5.866, 11.225], [2.615, 8.282, 13.908], [9.588, 9.929, 8.245], [7.939, 4.478, 12.312], [5.105, 0.448, 11.053], [9.006, 9.813, 12.297], [7.849, 1.303, 7.995], [10.303, 8.498, 8.295], [2.657, 5.803, 8.555], [1.501, 5.969, 9.658], [7.112, 9.356, 7.613], [8.732, 4.411, 6.408], [4.313, 8.902, 7.792], [8.168, 8.371, 5.38], [0.883, 1.61, 9.476], [0.732, 1.882, 13.094], [10.4, 8.06, 9.829], [4.19, 2.051, 7.931], [7.878, 3.098, 5.915], [3.924, 9.915, 19.278], [4.302, 5.885, 20.879], [7.509, 8.522, 20.06], [5.721, 0.492, 19.122], [0.532, 4.264, 24.601], [4.012, 3.187, 20.796], [4.033, 4.264, 24.601], [0.533, 9.513, 24.602], [9.285, 1.855, 22.592], [3.947, 0.704, 20.937], [3.741, 2.523, 16.932], [7.533, 9.512, 24.601], [7.576, 10.239, 18.754], [7.636, 4.587, 19.234], [5.741, 7.36, 20.484], [4.034, 9.513, 24.602], [2.109, 7.492, 20.482], [5.784, 9.83, 22.782], [5.782, 1.857, 22.592], [9.284, 9.83, 22.781], [2.771, 0.094, 15.022], [3.988, 8.489, 20.817], [1.221, 5.867, 15.686], [2.282, 8.362, 24.172], [4.03, 7.072, 24.539], [1.546, 2.444, 15.587], [9.284, 3.113, 24.174], [3.725, 10.005, 17.136], [4.034, 5.698, 23.071], [7.536, 4.263, 24.602], [7.536, 7.071, 24.542], [4.035, 1.823, 24.549], [9.132, 7.284, 20.489], [2.283, 4.582, 22.783], [5.032, 8.229, 18.649], [0.829, 0.119, 17.0], [9.284, 4.577, 22.779], [5.784, 3.112, 24.175], [9.284, 8.362, 24.173], [9.304, 0.828, 19.039], [0.534, 7.071, 24.546], [4.035, 0.451, 23.076], [2.278, 7.108, 22.588], [0.483, 6.025, 20.951], [0.534, 1.822, 24.548], [2.36, 0.906, 18.827], [0.567, 4.766, 19.243], [2.269, 2.123, 20.504], [2.285, 1.86, 22.594], [5.787, 3.563, 19.139], [0.515, 10.065, 18.951], [2.284, 3.114, 24.176], [0.487, 3.205, 20.834], [0.564, 0.699, 20.834], [3.978, 4.635, 19.328], [5.785, 4.58, 22.784], [5.784, 7.106, 22.59], [5.779, 2.041, 20.499], [7.482, 5.977, 20.983], [2.346, 6.058, 19.187], [7.606, 0.728, 20.862], [7.535, 0.448, 23.074], [0.533, 5.7, 23.072], [9.396, 3.438, 19.058], [9.247, 5.996, 19.005], [7.534, 1.821, 24.544], [0.535, 0.45, 23.075], [8.121, 8.831, 14.514], [7.536, 5.697, 23.072], [9.287, 7.105, 22.59], [5.784, 8.363, 24.172], [2.285, 9.834, 22.785], [10.174, 7.259, 15.612], [9.365, 9.037, 17.855], [5.928, 7.284, 17.238], [2.17, 7.568, 16.465], [4.881, 7.725, 15.704], [8.727, 8.156, 16.215], [6.271, 6.166, 18.837], [9.516, 2.43, 16.166], [9.326, 2.125, 20.492], [8.284, 2.635, 14.09], [7.604, 2.663, 16.133], [7.288, 1.169, 17.108], [3.264, 8.737, 15.651], [2.406, 1.012, 16.617], [2.261, 3.572, 19.049], [2.182, 8.881, 19.023], [0.19, 8.521, 20.342], [0.163, 4.631, 14.393], [7.651, 3.171, 20.766], [0.729, 4.984, 17.241], [5.894, 3.419, 15.247], [6.948, 8.924, 17.214], [4.276, 4.003, 15.968], [2.96, 4.921, 15.025], [0.015, 2.836, 14.621], [4.554, 5.284, 17.288], [7.599, 4.082, 17.243], [7.586, 6.672, 16.438]]}, "run_times": ["melt and quench of 2 cells with the learned potential PET-MAD, 64 runs (172 atoms): 2,526 to 6,703 s each on 4 vCPUs (AMD EPYC, Intel Xeon).", "r²SCAN relaxation, 128 runs (172 atoms): 105 to 1,336 s each on 16 vCPUs (AMD EPYC, Intel Xeon).", "HSE06 single point, 4 runs (172 atoms): 536 to 884 s each on 16 vCPUs (AMD EPYC)."]}